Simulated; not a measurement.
{"formula": "Hf8Ti2FeSb5", "space_group": "I422", "property": "Bader charges", "method": {"name": "r²SCAN, with Bader's analysis of the density", "program": "our DFT code", "known_error": "In our tests on over 100 crystals, our DFT code's and VASP's mean charges of an element differed by 0.01 e in the median, and by about 0.3 e at most, in perchlorates, where our DFT code's match a calculation with all the electrons."}, "notes": ["A Bader charge is not an oxidation state: in a salt it's usually smaller, and in an alloy it also counts how the atoms share the space.", "Our own script averages the atoms' charges, and gives any maximum of the density on a bond between two like atoms of a non-metal or metalloid to those atoms.", "Electrons between the atoms, as in an electride, count as an atom's unless the density has a maximum there.", "The values leave out spin–orbit coupling.", "The remaining notes are on the crystal's structure and ground state.", "r²SCAN can give a metal moments that are too large, or that the real one lacks, and can choose the wrong order."], "caution": "The crystal's structure or ground state is in some doubt; see the notes after the results.", "structure": {"cell": {"a": 10.907, "c": 5.436}, "sites": [["Hf", "16k", 0.0788, 0.2158, 0.2412], ["Ti", "4c", 0, 0.5, 0], ["Fe", "2a", 0, 0, 0], ["Sb", "2b", 0, 0, 0.5], ["Sb", "8j", 0.1579, 0.6579, 0.25]], "relaxed_in": "r²SCAN", "starting_structure": "a calculated one, made by putting other elements into a structure from the Materials Project or the Crystallography Open Database and relaxing it with the learned potential PET-OMat"}, "values": {"mean_charges_e": {"Hf": 1.01, "Ti": 0.87, "Fe": -1.3, "Sb": -1.71}, "mean_basin_volumes_Å3": {"Hf": 17.1, "Ti": 13.3, "Fe": 18.4, "Sb": 28.3}}, "ground_state": {"method": "r²SCAN", "program": "our DFT code", "energy_above_hull_meV_per_atom": 0, "magnetic_order": "ferromagnetic", "kind_of_order_is_decided_in_this_method": false}, "notes_on_the_results": {"notes": ["The remaining notes are on the crystal's structure and ground state.", "The magnetic order is undecided, since the lowest states are too close to rank with confidence."]}, "run_times": {"this_property": ["Our DFT code, r²SCAN single point with Bader charges (16 atoms, 320 k-points, spin-polarised): 93 s on 16 vCPUs (AMD EPYC)."]}}